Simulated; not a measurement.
{"formula": "Na3ScF6", "space_group": "P2_1/c", "property": "point defect", "of": {"defect": "S on F's site", "site": ["F", "4e", 0.2483, 0.7137, 0.4198]}, "method": {"name": "HSE06 supercell at one k-point, with the atoms held where r²SCAN left them after a search in PBEsol, and corrected for its size", "program": "VASP 6.6.1, with our DFT code for the band gap and the permittivities, and pydefect 0.10.1 for the correction"}, "notes": ["The remaining notes are on the crystal's structure and ground state.", "The gap of a halide in r²SCAN is typically 25 to 35% too narrow, by our tests."], "caution": "Some of these results are doubtful; see the notes after them.", "structure": {"cell": {"a": 5.536, "b": 5.792, "c": 9.666, "beta": 123.73}, "sites": [["Na", "2a", 0, 0, 0], ["Na", "4e", 0.221, 0.0596, 0.7399], ["Sc", "2d", 0.5, 0, 0.5], ["F", "4e", 0.1474, 0.1792, 0.4455], ["F", "4e", 0.2483, 0.7137, 0.4198], ["F", "4e", 0.3966, 0.0682, 0.2681]], "relaxed_in": "r²SCAN", "starting_structure": "a measured one from the Crystallography Open Database"}, "values": {"host_band_gap_eV": 9.33, "stable_charges": [3, 1, 0, -1], "further_charges_may_be_stable": true, "transition_levels": [{"charges": "+3/+1", "above_valence_band_eV": 3.01, "below_conduction_band_eV": 6.32}, {"charges": "+1/0", "above_valence_band_eV": 4.11, "below_conduction_band_eV": 5.22}, {"charges": "0/-1", "above_valence_band_eV": 5.02, "below_conduction_band_eV": 4.31}]}, "ground_state": {"method": "r²SCAN", "program": "our DFT code", "energy_above_hull_meV_per_atom": 0, "magnetic_order": "none"}, "notes_on_the_results": {"notes": ["Charges from +3 to −1 were calculated, in a supercell of 80 atoms whose images lie 11.1 Å apart. There, at one mean-value k-point, away from Γ, VASP relaxed 17 defect structures with PBEsol, and then, with r²SCAN, the best at each charge that the defect held. A relaxation stops, often at its first step in the second functional, once it is predicted to gain under 4 meV more in the first or 8 meV in the second, and that gain is counted. One that runs out of steps may have up to 50 meV left. The size correction (after Kumagai and Oba) uses a static permittivity of 7 to 67 by axis. Of three sites it is on the one that is lowest at a charge of −1, by 0.15 and 0.24 eV in PBEsol. Its other charges were started only there, and on another site its levels may differ.", "VASP then ran HSE06 on five of the defect's structures and on the perfect cell, with the atoms held. Those are the states that were stable in r²SCAN or might become so, and the hybrid hasn't tested any other charge. The valence-band top is the perfect cell's highest level, moved by r²SCAN's step from its k-point to the true top, and the gap of 9.3 eV is HSE06's by our DFT code.", "As the Fermi level rises through the gap, the defect's charge goes from +3 to +1, then 0, then −1. (+3/+1) lies 3.01 eV above the valence-band top and 6.32 eV below the conduction-band bottom. It takes more than one electron at once (negative U), and there the charge +2 lies 0.21 eV higher. (+1/0) lies 4.11 eV above the valence-band top and 5.22 eV below the conduction-band bottom. (0/−1) lies 5.02 eV above the valence-band top and 4.31 eV below the conduction-band bottom.", "Counting from the valence-band top, the study from r²SCAN's energies, in the same gap, has (+3/+1) at 2.91 eV; (+1/0) at 3.84 eV; (0/−1) at 4.97 eV.", "At a charge of −1, it has 1 Sc at 2.36 Å and 4 Na at 2.52 to 2.81 Å, where F had 1 Sc at 2.02 Å and 3 Na at 2.28 to 2.53 Å, and lies 0.4 Å off the site. At a charge of 0, with one unpaired electron and 86% of the atoms' spin on one S, it has 1 Sc at 2.53 Å, 4 Na at 2.56 to 3.06 Å and 1 F at 2.82 Å, where F had 1 Sc at 2.02 Å and 3 Na at 2.28 to 2.53 Å, and lies 0.5 Å off the site. At a charge of +1, it has 1 F at 1.74 Å, where F had 1 Sc at 2.02 Å and 2 Na at 2.29 Å (of which 2 Na are now 2.57 to 2.64 Å away and 1 Sc is now 2.65 Å away), and lies 0.8 Å off the site, and one F atom has moved 0.8 Å towards the defect's site. At a charge of +3, it has 3 F at 1.65 to 1.85 Å, where F had 1 Sc at 2.02 Å and 2 Na at 2.29 Å (of which 2 Na are now 2.61 to 2.81 Å away and 1 Sc is now 3.37 Å away), and lies 1.4 Å off the site, and one F atom has moved 1.0 Å towards the defect's site.", "At a charge of +3 at least one starting structure didn't settle, or rearranged the whole cell, and is left out.", "No charge more positive than +3 was calculated, though it may reach one, so a level may be missing. Only the nearest neighbours are listed, so longer bonds may be left out.", "HSE06 often makes so wide a gap too narrow, by a few tenths of an eV or, in the widest, by over 2 eV, so levels may lie further from one edge or both than is given, and one just inside the true gap may be missed."], "on_the_method": {"known_error": "Only two deep acceptors' levels were checked, which were 0.06 and 0.13 eV deeper than measured."}}, "run_times": {"this_property": ["Our DFT code, r²SCAN single point (20 atoms, 36 k-points): 8 s on 4 vCPUs (AMD EPYC).", "Our DFT code, HSE06 single point with band energies (20 atoms, 24 k-points, bands at 8 k-points): 95 s on 16 vCPUs (AMD EPYC).", "Our DFT code, r²SCAN single point with band energies (20 atoms, 72 k-points, bands at 4 k-points): 17 s on 4 vCPUs (AMD EPYC).", "Our DFT code, r²SCAN DFPT Γ-point phonons, permittivity and Born charges with their ground state (20 atoms, 36 k-points, further k-points of its own for the field's response): 33 s on 16 vCPUs (AMD EPYC).", "pydefect, finite-size charge corrections, 22 runs: 2 to 4 s each on 4 vCPUs, summing to 64 s.", "Its runs, timed or not, include those on the perfect crystal, and the semilocal search for the defect's structures."]}}